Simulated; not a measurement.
{"material": "amorphous SiO₂ on GaN", "family": "amorphous insulators on GaN and silicon carbide", "design": {"channel": "GaN", "host": "Si", "guest": null, "share": 0.1, "nitrogen": 0}, "what": "one periodic stack of amorphous SiO₂ and GaN(0001), with two interfaces", "formula": "Ga120H18N120O89Si40", "method": "Quenched from the melt with the learned potential PET-MAD, and partly relaxed in r²SCAN with the channel's inner planes held. The barriers use this stack's line-up, HSE06 edges for the channel, and dielectric-dependent PBE0 edges for the vibrating glass. The channel is two mirrored halves, whose backs are capped with hydrogen and face each other across a gap.", "check_against_measurements": {"summary": "Barriers for holes were compared with 18 photoemission values from three groups, mostly of simple oxides on GaN. A change of insulator within one group's values was 0.63 eV off, against 1.03 eV for predicting no change, but among the metal oxides alone it was hardly better than predicting no change. Barriers for electrons failed the same check (1.6 eV off, no better than no change), and oxynitrides, the interface's own dipole and the other properties are unchecked.", "properties": {"barrier for holes": {"bar": "missed, with an error in a change of 0.63 eV, where 0.5 was allowed and predicting no change gives 1.03", "least_change_taken_as_resolved": "0.65 eV"}}, "failed": {"barrier for electrons": "an error in a change of 1.63 eV, against a bar of 0.50 and 1.60 for predicting no change"}}, "caveats": ["The hybrid's gaps of these glasses can miss those of real films by about 2 eV either way. Silica's is 9.9 eV against a measured 8.9 (Afanas'ev and Stesmans, 2000), and MgO's barriers on GaN are 2.3 eV for holes and 0.1 for electrons, against a measured 1.2 and 2.8 (Supardan and colleagues, 2019)."], "caution": "Some of these results are doubtful; see the notes after them.", "against_photoemission": "In this design's mean, the barrier for holes is 0.33 eV above the median of 2 series of measurements (whose values span 1.2 eV).", "quench_ps": 13.8, "barriers_ev": {"electrons": 3.928, "holes": 2.748}, "r2scan_gap_at_one_k_point_ev": 2.391, "largest_force_left_ev_angstrom": 0.114, "structure_from_learned_potential": {"lattice_angstrom": [[9.567, 5.524, 0.0], [-9.567, 5.524, 0.0], [0.0, 0.0, 46.494]], "sites_fractional": [["Ga", 0.0125, 0.5025, 0.6], ["Ga", 0.1738, 0.8339, 0.6057], ["Ga", 0.0002, 0.0009, 0.6035], ["Ga", 0.1734, 0.3297, 0.6001], ["Ga", 0.3241, 0.6535, 0.6042], ["Ga", 0.3361, 0.1644, 0.6016], ["Ga", 0.5003, 0.5087, 0.6044], ["Ga", 0.6677, 0.832, 0.6044], ["Ga", 0.4973, 0.9944, 0.6007], ["Ga", 0.6624, 0.3353, 0.6016], ["Ga", 0.8375, 0.6655, 0.6061], ["Ga", 0.8257, 0.1665, 0.6037], ["N", 0.1688, 0.6696, 0.5879], ["N", 0.3327, 0.9967, 0.5883], ["N", 0.1666, 0.1625, 0.5876], ["N", 0.3337, 0.4974, 0.5874], ["N", 0.4948, 0.8233, 0.5905], ["N", 0.4972, 0.3397, 0.5893], ["N", 0.6737, 0.6677, 0.5903], ["N", 0.8314, 0.0027, 0.5909], ["N", 0.6658, 0.1672, 0.5883], ["N", 0.839, 0.4984, 0.5908], ["N", 0.0036, 0.8331, 0.5919], ["N", 0.9989, 0.3271, 0.5912], ["Ga", 0.1682, 0.6685, 0.5468], ["Ga", 0.3324, 0.9989, 0.5472], ["Ga", 0.1667, 0.1656, 0.5467], ["Ga", 0.3345, 0.5005, 0.5467], ["Ga", 0.499, 0.831, 0.5481], ["Ga", 0.4987, 0.3347, 0.5476], ["Ga", 0.6677, 0.6664, 0.5483], ["Ga", 0.8329, 0.0, 0.5481], ["Ga", 0.6667, 0.1668, 0.5469], ["Ga", 0.8337, 0.5006, 0.5479], ["Ga", 0.001, 0.8329, 0.549], ["Ga", 0.9994, 0.3318, 0.5474], ["N", 0.0, 0.5, 0.5338], ["N", 0.1667, 0.8333, 0.5338], ["N", 0.0, 0.0, 0.5338], ["N", 0.1667, 0.3333, 0.5338], ["N", 0.3333, 0.6667, 0.5338], ["N", 0.3333, 0.1667, 0.5338], ["N", 0.5, 0.5, 0.5338], ["N", 0.6667, 0.8333, 0.5338], ["N", 0.5, 0.0, 0.5338], ["N", 0.6667, 0.3333, 0.5338], ["N", 0.8333, 0.6667, 0.5338], ["N", 0.8333, 0.1667, 0.5338], ["Ga", 0.0, 0.5, 0.4917], ["Ga", 0.1667, 0.8333, 0.4917], ["Ga", 0.0, 0.0, 0.4917], ["Ga", 0.1667, 0.3333, 0.4917], ["Ga", 0.3333, 0.6667, 0.4917], ["Ga", 0.3333, 0.1667, 0.4917], ["Ga", 0.5, 0.5, 0.4917], ["Ga", 0.6667, 0.8333, 0.4917], ["Ga", 0.5, 0.0, 0.4917], ["Ga", 0.6667, 0.3333, 0.4917], ["Ga", 0.8333, 0.6667, 0.4917], ["Ga", 0.8333, 0.1667, 0.4917], ["N", 0.1667, 0.6667, 0.478], ["N", 0.3333, 1.0, 0.478], ["N", 0.1667, 0.1667, 0.478], ["N", 0.3333, 0.5, 0.478], ["N", 0.5, 0.8333, 0.478], ["N", 0.5, 0.3333, 0.478], ["N", 0.6667, 0.6667, 0.478], ["N", 0.8333, 1.0, 0.478], ["N", 0.6667, 0.1667, 0.478], ["N", 0.8333, 0.5, 0.478], ["N", 0.0, 0.8333, 0.478], ["N", 1.0, 0.3333, 0.478], ["Ga", 0.1667, 0.6667, 0.4359], ["Ga", 0.3333, 1.0, 0.4359], ["Ga", 0.1667, 0.1667, 0.4359], ["Ga", 0.3333, 0.5, 0.4359], ["Ga", 0.5, 0.8333, 0.4359], ["Ga", 0.5, 0.3333, 0.4359], ["Ga", 0.6667, 0.6667, 0.4359], ["Ga", 0.8333, 1.0, 0.4359], ["Ga", 0.6667, 0.1667, 0.4359], ["Ga", 0.8333, 0.5, 0.4359], ["Ga", 0.0, 0.8333, 0.4359], ["Ga", 1.0, 0.3333, 0.4359], ["N", 0.0, 0.5, 0.4221], ["N", 0.1667, 0.8333, 0.4221], ["N", 0.0, 0.0, 0.4221], ["N", 0.1667, 0.3333, 0.4221], ["N", 0.3333, 0.6667, 0.4221], ["N", 0.3333, 0.1667, 0.4221], ["N", 0.5, 0.5, 0.4221], ["N", 0.6667, 0.8333, 0.4221], ["N", 0.5, 0.0, 0.4221], ["N", 0.6667, 0.3333, 0.4221], ["N", 0.8333, 0.6667, 0.4221], ["N", 0.8333, 0.1667, 0.4221], ["Ga", 0.0, 0.5, 0.38], ["Ga", 0.1667, 0.8333, 0.38], ["Ga", 0.0, 0.0, 0.38], ["Ga", 0.1667, 0.3333, 0.38], ["Ga", 0.3333, 0.6667, 0.38], ["Ga", 0.3333, 0.1667, 0.38], ["Ga", 0.5, 0.5, 0.38], ["Ga", 0.6667, 0.8333, 0.38], ["Ga", 0.5, 0.0, 0.38], ["Ga", 0.6667, 0.3333, 0.38], ["Ga", 0.8333, 0.6667, 0.38], ["Ga", 0.8333, 0.1667, 0.38], ["N", 0.1667, 0.6667, 0.3663], ["N", 0.3333, 1.0, 0.3663], ["N", 0.1667, 0.1667, 0.3663], ["N", 0.3333, 0.5, 0.3663], ["N", 0.5, 0.8333, 0.3663], ["N", 0.5, 0.3333, 0.3663], ["N", 0.6667, 0.6667, 0.3663], ["N", 0.8333, 1.0, 0.3663], ["N", 0.6667, 0.1667, 0.3663], ["N", 0.8333, 0.5, 0.3663], ["N", 0.0, 0.8333, 0.3663], ["N", 1.0, 0.3333, 0.3663], ["H", 0.3333, 1.0, 0.3443], ["H", 0.1667, 0.1667, 0.3443], ["H", 0.3333, 0.5, 0.3443], ["H", 0.5, 0.8333, 0.3443], ["H", 0.6667, 0.6667, 0.3443], ["H", 0.6667, 0.1667, 0.3443], ["H", 0.8333, 0.5, 0.3443], ["H", 0.0, 0.8333, 0.3443], ["H", 1.0, 0.3333, 0.3443], ["Ga", 0.0067, 0.5073, 0.0011], ["Ga", 0.1599, 0.8313, 0.9986], ["Ga", 0.9962, 0.9954, 0.001], ["Ga", 0.1685, 0.3383, 0.0007], ["Ga", 0.3397, 0.6745, 0.9977], ["Ga", 0.336, 0.1678, 0.0054], ["Ga", 0.5052, 0.5079, 0.9985], ["Ga", 0.6694, 0.8363, 0.0015], ["Ga", 0.5145, 0.0055, 0.9992], ["Ga", 0.6778, 0.3409, 0.999], ["Ga", 0.8281, 0.6613, 0.0022], ["Ga", 0.8404, 0.1725, 0.0011], ["N", 0.176, 0.6752, 0.0136], ["N", 0.338, 0.0003, 0.0114], ["N", 0.1678, 0.1671, 0.0133], ["N", 0.3369, 0.5041, 0.0129], ["N", 0.5025, 0.8371, 0.0144], ["N", 0.5041, 0.3382, 0.0114], ["N", 0.6646, 0.6669, 0.0157], ["N", 0.835, 0.0052, 0.0142], ["N", 0.6741, 0.1727, 0.015], ["N", 0.8388, 0.5001, 0.0156], ["N", 0.9954, 0.8297, 0.0152], ["N", 0.0031, 0.3379, 0.0146], ["Ga", 0.1688, 0.6681, 0.0554], ["Ga", 0.3341, 0.9978, 0.0554], ["Ga", 0.1655, 0.1667, 0.0562], ["Ga", 0.3345, 0.5018, 0.0551], ["Ga", 0.4998, 0.8333, 0.0557], ["Ga", 0.5028, 0.3362, 0.0556], ["Ga", 0.6663, 0.6666, 0.0565], ["Ga", 0.8329, 0.0006, 0.0561], ["Ga", 0.6677, 0.1673, 0.056], ["Ga", 0.8342, 0.4996, 0.0564], ["Ga", 0.9992, 0.8321, 0.0563], ["Ga", 0.9996, 0.3341, 0.0562], ["N", 0.0, 0.5, 0.0696], ["N", 0.1667, 0.8333, 0.0696], ["N", 0.0, 0.0, 0.0696], ["N", 0.1667, 0.3333, 0.0696], ["N", 0.3333, 0.6667, 0.0696], ["N", 0.3333, 0.1667, 0.0696], ["N", 0.5, 0.5, 0.0696], ["N", 0.6667, 0.8333, 0.0696], ["N", 0.5, 0.0, 0.0696], ["N", 0.6667, 0.3333, 0.0696], ["N", 0.8333, 0.6667, 0.0696], ["N", 0.8333, 0.1667, 0.0696], ["Ga", 0.0, 0.5, 0.1117], ["Ga", 0.1667, 0.8333, 0.1117], ["Ga", 0.0, 0.0, 0.1117], ["Ga", 0.1667, 0.3333, 0.1117], ["Ga", 0.3333, 0.6667, 0.1117], ["Ga", 0.3333, 0.1667, 0.1117], ["Ga", 0.5, 0.5, 0.1117], ["Ga", 0.6667, 0.8333, 0.1117], ["Ga", 0.5, 0.0, 0.1117], ["Ga", 0.6667, 0.3333, 0.1117], ["Ga", 0.8333, 0.6667, 0.1117], ["Ga", 0.8333, 0.1667, 0.1117], ["N", 0.1667, 0.6667, 0.1255], ["N", 0.3333, 1.0, 0.1255], ["N", 0.1667, 0.1667, 0.1255], ["N", 0.3333, 0.5, 0.1255], ["N", 0.5, 0.8333, 0.1255], ["N", 0.5, 0.3333, 0.1255], ["N", 0.6667, 0.6667, 0.1255], ["N", 0.8333, 1.0, 0.1255], ["N", 0.6667, 0.1667, 0.1255], ["N", 0.8333, 0.5, 0.1255], ["N", 0.0, 0.8333, 0.1255], ["N", 1.0, 0.3333, 0.1255], ["Ga", 0.1667, 0.6667, 0.1676], ["Ga", 0.3333, 1.0, 0.1676], ["Ga", 0.1667, 0.1667, 0.1676], ["Ga", 0.3333, 0.5, 0.1676], ["Ga", 0.5, 0.8333, 0.1676], ["Ga", 0.5, 0.3333, 0.1676], ["Ga", 0.6667, 0.6667, 0.1676], ["Ga", 0.8333, 1.0, 0.1676], ["Ga", 0.6667, 0.1667, 0.1676], ["Ga", 0.8333, 0.5, 0.1676], ["Ga", 0.0, 0.8333, 0.1676], ["Ga", 1.0, 0.3333, 0.1676], ["N", 0.0, 0.5, 0.1813], ["N", 0.1667, 0.8333, 0.1813], ["N", 0.0, 0.0, 0.1813], ["N", 0.1667, 0.3333, 0.1813], ["N", 0.3333, 0.6667, 0.1813], ["N", 0.3333, 0.1667, 0.1813], ["N", 0.5, 0.5, 0.1813], ["N", 0.6667, 0.8333, 0.1813], ["N", 0.5, 0.0, 0.1813], ["N", 0.6667, 0.3333, 0.1813], ["N", 0.8333, 0.6667, 0.1813], ["N", 0.8333, 0.1667, 0.1813], ["Ga", 0.0, 0.5, 0.2234], ["Ga", 0.1667, 0.8333, 0.2234], ["Ga", 0.0, 0.0, 0.2234], ["Ga", 0.1667, 0.3333, 0.2234], ["Ga", 0.3333, 0.6667, 0.2234], ["Ga", 0.3333, 0.1667, 0.2234], ["Ga", 0.5, 0.5, 0.2234], ["Ga", 0.6667, 0.8333, 0.2234], ["Ga", 0.5, 0.0, 0.2234], ["Ga", 0.6667, 0.3333, 0.2234], ["Ga", 0.8333, 0.6667, 0.2234], ["Ga", 0.8333, 0.1667, 0.2234], ["N", 0.1667, 0.6667, 0.2372], ["N", 0.3333, 1.0, 0.2372], ["N", 0.1667, 0.1667, 0.2372], ["N", 0.3333, 0.5, 0.2372], ["N", 0.5, 0.8333, 0.2372], ["N", 0.5, 0.3333, 0.2372], ["N", 0.6667, 0.6667, 0.2372], ["N", 0.8333, 1.0, 0.2372], ["N", 0.6667, 0.1667, 0.2372], ["N", 0.8333, 0.5, 0.2372], ["N", 0.0, 0.8333, 0.2372], ["N", 1.0, 0.3333, 0.2372], ["H", 0.3333, 1.0, 0.2591], ["H", 0.1667, 0.1667, 0.2591], ["H", 0.3333, 0.5, 0.2591], ["H", 0.5, 0.8333, 0.2591], ["H", 0.6667, 0.6667, 0.2591], ["H", 0.6667, 0.1667, 0.2591], ["H", 0.8333, 0.5, 0.2591], ["H", 0.0, 0.8333, 0.2591], ["H", 1.0, 0.3333, 0.2591], ["Si", 0.2131, 0.5866, 0.7722], ["O", 0.8328, 0.2307, 0.7038], ["Si", 0.1593, 0.758, 0.8827], ["O", 0.2416, 0.2718, 0.8152], ["O", 0.1858, 0.1511, 0.6873], ["Si", 0.2136, 0.5459, 0.7115], ["O", 0.6401, 0.1549, 0.773], ["Si", 0.7989, 0.2758, 0.7793], ["O", 0.5359, 0.3612, 0.7487], ["O", 0.6864, 0.1725, 0.9138], ["O", 0.0719, 0.2021, 0.9156], ["Si", 0.1256, 0.1102, 0.7195], ["O", 0.9185, 0.6954, 0.7512], ["O", 0.9633, 0.9691, 0.9632], ["O", 0.7528, 0.1613, 0.8625], ["Si", 0.4274, 0.8167, 0.864], ["O", 0.2673, 0.1744, 0.8827], ["O", 0.2769, 0.4805, 0.6878], ["O", 0.6113, 0.3077, 0.6392], ["O", 0.6077, 0.5808, 0.8592], ["O", 0.2505, 0.9279, 0.8807], ["O", 0.5647, 0.6919, 0.6924], ["Si", 0.5471, 0.4923, 0.7666], ["O", 0.1672, 0.4399, 0.7889], ["Si", 0.5203, 0.6978, 0.947], ["O", 0.9568, 0.8622, 0.8343], ["O", 0.9975, 0.1389, 0.7227], ["O", 0.8462, 0.2703, 0.8122], ["Si", 0.2609, 0.1408, 0.8075], ["O", 0.3933, 0.1081, 0.7276], ["Si", 0.8464, 0.5919, 0.6761], ["Si", 0.5446, 0.994, 0.7624], ["Si", 0.3353, 0.0873, 0.8689], ["O", 0.7753, 0.2082, 0.6475], ["O", 0.196, 0.7887, 0.6425], ["O", 0.6015, 0.887, 0.7694], ["Si", 0.453, 0.424, 0.9269], ["O", 0.4683, 0.5221, 0.9561], ["O", 0.2955, 0.1236, 0.6395], ["Si", 0.027, 0.2866, 0.938], ["O", 0.6174, 0.4829, 0.92], ["O", 0.3111, 0.6972, 0.7962], ["O", 0.6104, 0.5151, 0.7996], ["O", 0.4907, 0.7156, 0.8626], ["Si", 0.8766, 0.3146, 0.6737], ["Si", 0.5661, 0.5895, 0.8254], ["O", 0.421, 0.8898, 0.8343], ["O", 0.6607, 0.7957, 0.9638], ["O", 0.4723, 0.5684, 0.6401], ["O", 0.5337, 0.9831, 0.728], ["O", 0.8635, 0.2013, 0.956], ["O", 0.8692, 0.456, 0.6742], ["O", 0.8791, 0.7451, 0.9291], ["O", 0.0197, 0.0423, 0.6417], ["O", 0.8177, 0.4273, 0.7713], ["Si", 0.3238, 0.8429, 0.806], ["O", 0.6704, 0.8338, 0.6434], ["O", 0.5874, 0.0244, 0.9626], ["O", 0.3405, 0.9204, 0.6884], ["O", 0.5269, 0.9413, 0.8856], ["Si", 0.5194, 0.6174, 0.8836], ["O", 0.105, 0.0333, 0.7967], ["O", 0.0341, 0.5509, 0.9637], ["Si", 0.6879, 0.887, 0.7968], ["O", 0.6319, 0.7455, 0.8139], ["Si", 0.9509, 0.2533, 0.7273], ["Si", 0.0147, 0.8817, 0.9438], ["O", 0.0822, 0.6079, 0.7669], ["O", 0.1415, 0.3382, 0.9627], ["O", 0.1064, 0.6875, 0.9136], ["Si", 0.9538, 0.7935, 0.7226], ["O", 0.2479, 0.2178, 0.7407], ["O", 0.2956, 0.6135, 0.7415], ["O", 0.9406, 0.1002, 0.8337], ["O", 0.1169, 0.9946, 0.92], ["O", 0.9209, 0.6371, 0.8065], ["O", 0.334, 0.2632, 0.934], ["O", 0.3848, 0.7009, 0.9587], ["O", 0.5102, 0.0216, 0.639], ["O", 0.3977, 0.5225, 0.8251], ["O", 0.7058, 0.555, 0.6949], ["O", 0.0274, 0.4089, 0.9189], ["O", 0.8939, 0.2366, 0.7594], ["Si", 0.1912, 0.429, 0.6579], ["O", 0.3974, 0.9438, 0.7789], ["Si", 0.2842, 0.7816, 0.6691], ["O", 0.3718, 0.1704, 0.7828], ["O", 0.3148, 0.0928, 0.8348], ["Si", 0.9627, 0.9868, 0.8143], ["Si", 0.9326, 0.5924, 0.7739], ["O", 0.031, 0.7013, 0.8599], ["Si", 0.3888, 0.2156, 0.7495], ["O", 0.3869, 0.4523, 0.7719], ["Si", 0.8125, 0.1374, 0.8326], ["Si", 0.6169, 0.1098, 0.8832], ["Si", 0.0095, 0.5393, 0.9299], ["Si", 0.6709, 0.6652, 0.7115], ["O", 0.193, 0.5319, 0.6328], ["O", 0.2158, 0.31, 0.6413], ["O", 0.1751, 0.8302, 0.8135], ["O", 0.1913, 0.6538, 0.692], ["Si", 0.7728, 0.5767, 0.9351], ["O", 0.741, 0.5661, 0.9692], ["O", 0.8184, 0.8091, 0.7156], ["O", 0.6847, 0.9991, 0.8186], ["O", 0.5681, 0.7111, 0.9134], ["O", 0.0267, 0.3381, 0.6652], ["O", 0.8406, 0.6454, 0.6445], ["Si", 0.6961, 0.1715, 0.9479], ["Si", 0.0209, 0.7592, 0.8286], ["Si", 0.4608, 0.0428, 0.7068], ["O", 0.5027, 0.1574, 0.875], ["O", 0.4103, 0.754, 0.6585], ["Si", 0.5337, 0.7118, 0.6591], ["O", 0.8478, 0.9349, 0.7888], ["O", 0.5756, 0.1654, 0.6866], ["Si", 0.2942, 0.4203, 0.8007], ["O", 0.1166, 0.8437, 0.9618], ["O", 0.0707, 0.4146, 0.7232], ["O", 0.8513, 0.499, 0.9223], ["O", 0.2695, 0.7096, 0.8737], ["O", 0.0823, 0.9502, 0.727], ["Si", 0.6042, 0.1713, 0.6527], ["O", 0.6169, 0.6208, 0.7444], ["Si", 0.175, 0.1444, 0.6532], ["O", 0.9748, 0.7136, 0.6953], ["O", 0.3997, 0.47, 0.8982], ["O", 0.6793, 0.2953, 0.9616], ["Si", 0.1927, 0.1591, 0.9136]]}, "structure_after_r2scan": {"lattice_angstrom": [[9.567, 5.524, 0.0], [-9.567, 5.524, 0.0], [0.0, 0.0, 46.494]], "sites_fractional": [["Ga", 0.0153, 0.5018, 0.6022], ["Ga", 0.1691, 0.8321, 0.6051], ["Ga", 0.998, 0.9983, 0.6032], ["Ga", 0.1696, 0.3276, 0.6002], ["Ga", 0.3222, 0.6541, 0.6047], ["Ga", 0.3345, 0.1646, 0.6023], ["Ga", 0.4975, 0.5071, 0.6044], ["Ga", 0.6647, 0.8304, 0.6046], ["Ga", 0.4938, 0.9931, 0.6011], ["Ga", 0.661, 0.335, 0.602], ["Ga", 0.8346, 0.6624, 0.606], ["Ga", 0.8233, 0.1645, 0.6023], ["N", 0.1683, 0.6694, 0.588], ["N", 0.3296, 0.9968, 0.5885], ["N", 0.1649, 0.1615, 0.5877], ["N", 0.3299, 0.4967, 0.5879], ["N", 0.4933, 0.8236, 0.5904], ["N", 0.4954, 0.3391, 0.5892], ["N", 0.6711, 0.6664, 0.5904], ["N", 0.8293, 0.0001, 0.5908], ["N", 0.6627, 0.1658, 0.5885], ["N", 0.8395, 0.4966, 0.5913], ["N", 0.9996, 0.8304, 0.5915], ["N", 0.9961, 0.3251, 0.5907], ["Ga", 0.1679, 0.6681, 0.547], ["Ga", 0.3319, 0.9991, 0.5473], ["Ga", 0.1667, 0.1656, 0.5468], ["Ga", 0.334, 0.5006, 0.547], ["Ga", 0.4986, 0.8311, 0.5482], ["Ga", 0.4984, 0.3346, 0.5476], ["Ga", 0.6674, 0.6663, 0.5484], ["Ga", 0.8326, 0.9995, 0.548], ["Ga", 0.666, 0.1666, 0.547], ["Ga", 0.8345, 0.5003, 0.5484], ["Ga", 0.0003, 0.8324, 0.5488], ["Ga", 0.9992, 0.3322, 0.5474], ["N", 0.0, 0.5, 0.5338], ["N", 0.1667, 0.8333, 0.5338], ["N", 0.0, 0.0, 0.5338], ["N", 0.1667, 0.3333, 0.5338], ["N", 0.3333, 0.6667, 0.5338], ["N", 0.3333, 0.1667, 0.5338], ["N", 0.5, 0.5, 0.5338], ["N", 0.6667, 0.8333, 0.5338], ["N", 0.5, 0.0, 0.5338], ["N", 0.6667, 0.3333, 0.5338], ["N", 0.8333, 0.6667, 0.5338], ["N", 0.8333, 0.1667, 0.5338], ["Ga", 0.0, 0.5, 0.4917], ["Ga", 0.1667, 0.8333, 0.4917], ["Ga", 0.0, 0.0, 0.4917], ["Ga", 0.1667, 0.3333, 0.4917], ["Ga", 0.3333, 0.6667, 0.4917], ["Ga", 0.3333, 0.1667, 0.4917], ["Ga", 0.5, 0.5, 0.4917], ["Ga", 0.6667, 0.8333, 0.4917], ["Ga", 0.5, 0.0, 0.4917], ["Ga", 0.6667, 0.3333, 0.4917], ["Ga", 0.8333, 0.6667, 0.4917], ["Ga", 0.8333, 0.1667, 0.4917], ["N", 0.1667, 0.6667, 0.478], ["N", 0.3333, 1.0, 0.478], ["N", 0.1667, 0.1667, 0.478], ["N", 0.3333, 0.5, 0.478], ["N", 0.5, 0.8333, 0.478], ["N", 0.5, 0.3333, 0.478], ["N", 0.6667, 0.6667, 0.478], ["N", 0.8333, 1.0, 0.478], ["N", 0.6667, 0.1667, 0.478], ["N", 0.8333, 0.5, 0.478], ["N", 0.0, 0.8333, 0.478], ["N", 1.0, 0.3333, 0.478], ["Ga", 0.1667, 0.6667, 0.4359], ["Ga", 0.3333, 1.0, 0.4359], ["Ga", 0.1667, 0.1667, 0.4359], ["Ga", 0.3333, 0.5, 0.4359], ["Ga", 0.5, 0.8333, 0.4359], ["Ga", 0.5, 0.3333, 0.4359], ["Ga", 0.6667, 0.6667, 0.4359], ["Ga", 0.8333, 1.0, 0.4359], ["Ga", 0.6667, 0.1667, 0.4359], ["Ga", 0.8333, 0.5, 0.4359], ["Ga", 0.0, 0.8333, 0.4359], ["Ga", 1.0, 0.3333, 0.4359], ["N", 0.0, 0.5, 0.4221], ["N", 0.1667, 0.8333, 0.4221], ["N", 0.0, 0.0, 0.4221], ["N", 0.1667, 0.3333, 0.4221], ["N", 0.3333, 0.6667, 0.4221], ["N", 0.3333, 0.1667, 0.4221], ["N", 0.5, 0.5, 0.4221], ["N", 0.6667, 0.8333, 0.4221], ["N", 0.5, 0.0, 0.4221], ["N", 0.6667, 0.3333, 0.4221], ["N", 0.8333, 0.6667, 0.4221], ["N", 0.8333, 0.1667, 0.4221], ["Ga", 0.0, 0.5, 0.38], ["Ga", 0.1667, 0.8333, 0.38], ["Ga", 0.0, 0.0, 0.38], ["Ga", 0.1667, 0.3333, 0.38], ["Ga", 0.3333, 0.6667, 0.38], ["Ga", 0.3333, 0.1667, 0.38], ["Ga", 0.5, 0.5, 0.38], ["Ga", 0.6667, 0.8333, 0.38], ["Ga", 0.5, 0.0, 0.38], ["Ga", 0.6667, 0.3333, 0.38], ["Ga", 0.8333, 0.6667, 0.38], ["Ga", 0.8333, 0.1667, 0.38], ["N", 0.1667, 0.6667, 0.3663], ["N", 0.3333, 1.0, 0.3663], ["N", 0.1667, 0.1667, 0.3663], ["N", 0.3333, 0.5, 0.3663], ["N", 0.5, 0.8333, 0.3663], ["N", 0.5, 0.3333, 0.3663], ["N", 0.6667, 0.6667, 0.3663], ["N", 0.8333, 1.0, 0.3663], ["N", 0.6667, 0.1667, 0.3663], ["N", 0.8333, 0.5, 0.3663], ["N", 0.0, 0.8333, 0.3663], ["N", 1.0, 0.3333, 0.3663], ["H", 0.3333, 1.0, 0.3443], ["H", 0.1667, 0.1667, 0.3443], ["H", 0.3333, 0.5, 0.3443], ["H", 0.5, 0.8333, 0.3443], ["H", 0.6667, 0.6667, 0.3443], ["H", 0.6667, 0.1667, 0.3443], ["H", 0.8333, 0.5, 0.3443], ["H", 0.0, 0.8333, 0.3443], ["H", 1.0, 0.3333, 0.3443], ["Ga", 0.0041, 0.5061, 0.0007], ["Ga", 0.1569, 0.8301, 0.9989], ["Ga", 0.994, 0.9942, 0.0012], ["Ga", 0.1658, 0.3374, 0.0005], ["Ga", 0.3373, 0.6733, 0.9974], ["Ga", 0.3343, 0.1681, 0.0049], ["Ga", 0.5034, 0.5078, 0.9985], ["Ga", 0.6679, 0.8359, 0.001], ["Ga", 0.5115, 0.0039, 0.9994], ["Ga", 0.6757, 0.3385, 0.9992], ["Ga", 0.828, 0.6619, 0.0016], ["Ga", 0.8383, 0.1719, 0.0008], ["N", 0.1736, 0.6736, 0.0133], ["N", 0.3353, 0.9998, 0.0112], ["N", 0.166, 0.1666, 0.0131], ["N", 0.335, 0.5032, 0.0127], ["N", 0.5006, 0.8358, 0.0144], ["N", 0.503, 0.3382, 0.0114], ["N", 0.6638, 0.6669, 0.0152], ["N", 0.8332, 0.0048, 0.0141], ["N", 0.6721, 0.1713, 0.015], ["N", 0.8368, 0.4999, 0.0152], ["N", 0.9942, 0.8297, 0.0157], ["N", 0.0009, 0.3371, 0.0146], ["Ga", 0.1685, 0.6678, 0.0552], ["Ga", 0.3337, 0.9978, 0.0554], ["Ga", 0.1652, 0.1667, 0.0561], ["Ga", 0.3341, 0.5016, 0.055], ["Ga", 0.4995, 0.833, 0.0556], ["Ga", 0.5026, 0.3363, 0.0556], ["Ga", 0.6663, 0.6668, 0.0562], ["Ga", 0.8325, 0.0006, 0.056], ["Ga", 0.6677, 0.1672, 0.056], ["Ga", 0.8342, 0.4999, 0.0562], ["Ga", 0.9989, 0.8321, 0.0565], ["Ga", 0.9992, 0.3339, 0.0561], ["N", 0.0, 0.5, 0.0696], ["N", 0.1667, 0.8333, 0.0696], ["N", 0.0, 0.0, 0.0696], ["N", 0.1667, 0.3333, 0.0696], ["N", 0.3333, 0.6667, 0.0696], ["N", 0.3333, 0.1667, 0.0696], ["N", 0.5, 0.5, 0.0696], ["N", 0.6667, 0.8333, 0.0696], ["N", 0.5, 0.0, 0.0696], ["N", 0.6667, 0.3333, 0.0696], ["N", 0.8333, 0.6667, 0.0696], ["N", 0.8333, 0.1667, 0.0696], ["Ga", 0.0, 0.5, 0.1117], ["Ga", 0.1667, 0.8333, 0.1117], ["Ga", 0.0, 0.0, 0.1117], ["Ga", 0.1667, 0.3333, 0.1117], ["Ga", 0.3333, 0.6667, 0.1117], ["Ga", 0.3333, 0.1667, 0.1117], ["Ga", 0.5, 0.5, 0.1117], ["Ga", 0.6667, 0.8333, 0.1117], ["Ga", 0.5, 0.0, 0.1117], ["Ga", 0.6667, 0.3333, 0.1117], ["Ga", 0.8333, 0.6667, 0.1117], ["Ga", 0.8333, 0.1667, 0.1117], ["N", 0.1667, 0.6667, 0.1255], ["N", 0.3333, 1.0, 0.1255], ["N", 0.1667, 0.1667, 0.1255], ["N", 0.3333, 0.5, 0.1255], ["N", 0.5, 0.8333, 0.1255], ["N", 0.5, 0.3333, 0.1255], ["N", 0.6667, 0.6667, 0.1255], ["N", 0.8333, 1.0, 0.1255], ["N", 0.6667, 0.1667, 0.1255], ["N", 0.8333, 0.5, 0.1255], ["N", 0.0, 0.8333, 0.1255], ["N", 1.0, 0.3333, 0.1255], ["Ga", 0.1667, 0.6667, 0.1676], ["Ga", 0.3333, 1.0, 0.1676], ["Ga", 0.1667, 0.1667, 0.1676], ["Ga", 0.3333, 0.5, 0.1676], ["Ga", 0.5, 0.8333, 0.1676], ["Ga", 0.5, 0.3333, 0.1676], ["Ga", 0.6667, 0.6667, 0.1676], ["Ga", 0.8333, 1.0, 0.1676], ["Ga", 0.6667, 0.1667, 0.1676], ["Ga", 0.8333, 0.5, 0.1676], ["Ga", 0.0, 0.8333, 0.1676], ["Ga", 1.0, 0.3333, 0.1676], ["N", 0.0, 0.5, 0.1813], ["N", 0.1667, 0.8333, 0.1813], ["N", 0.0, 0.0, 0.1813], ["N", 0.1667, 0.3333, 0.1813], ["N", 0.3333, 0.6667, 0.1813], ["N", 0.3333, 0.1667, 0.1813], ["N", 0.5, 0.5, 0.1813], ["N", 0.6667, 0.8333, 0.1813], ["N", 0.5, 0.0, 0.1813], ["N", 0.6667, 0.3333, 0.1813], ["N", 0.8333, 0.6667, 0.1813], ["N", 0.8333, 0.1667, 0.1813], ["Ga", 0.0, 0.5, 0.2234], ["Ga", 0.1667, 0.8333, 0.2234], ["Ga", 0.0, 0.0, 0.2234], ["Ga", 0.1667, 0.3333, 0.2234], ["Ga", 0.3333, 0.6667, 0.2234], ["Ga", 0.3333, 0.1667, 0.2234], ["Ga", 0.5, 0.5, 0.2234], ["Ga", 0.6667, 0.8333, 0.2234], ["Ga", 0.5, 0.0, 0.2234], ["Ga", 0.6667, 0.3333, 0.2234], ["Ga", 0.8333, 0.6667, 0.2234], ["Ga", 0.8333, 0.1667, 0.2234], ["N", 0.1667, 0.6667, 0.2372], ["N", 0.3333, 1.0, 0.2372], ["N", 0.1667, 0.1667, 0.2372], ["N", 0.3333, 0.5, 0.2372], ["N", 0.5, 0.8333, 0.2372], ["N", 0.5, 0.3333, 0.2372], ["N", 0.6667, 0.6667, 0.2372], ["N", 0.8333, 1.0, 0.2372], ["N", 0.6667, 0.1667, 0.2372], ["N", 0.8333, 0.5, 0.2372], ["N", 0.0, 0.8333, 0.2372], ["N", 1.0, 0.3333, 0.2372], ["H", 0.3333, 1.0, 0.2591], ["H", 0.1667, 0.1667, 0.2591], ["H", 0.3333, 0.5, 0.2591], ["H", 0.5, 0.8333, 0.2591], ["H", 0.6667, 0.6667, 0.2591], ["H", 0.6667, 0.1667, 0.2591], ["H", 0.8333, 0.5, 0.2591], ["H", 0.0, 0.8333, 0.2591], ["H", 1.0, 0.3333, 0.2591], ["Si", 0.1941, 0.5801, 0.7722], ["O", 0.8123, 0.2234, 0.7054], ["Si", 0.149, 0.7522, 0.882], ["O", 0.2379, 0.2743, 0.817], ["O", 0.1717, 0.1461, 0.6879], ["Si", 0.1951, 0.5408, 0.7113], ["O", 0.6266, 0.1492, 0.7727], ["Si", 0.7835, 0.2714, 0.7798], ["O", 0.5173, 0.3542, 0.7477], ["O", 0.6763, 0.1672, 0.9139], ["O", 0.0656, 0.1934, 0.9163], ["Si", 0.108, 0.1035, 0.7199], ["O", 0.8961, 0.6878, 0.7519], ["O", 0.9549, 0.9584, 0.9637], ["O", 0.7394, 0.1538, 0.8627], ["Si", 0.4162, 0.8136, 0.8628], ["O", 0.2589, 0.1704, 0.8833], ["O", 0.2562, 0.4736, 0.6875], ["O", 0.5992, 0.3048, 0.6389], ["O", 0.5945, 0.5752, 0.8582], ["O", 0.2399, 0.9225, 0.881], ["O", 0.5435, 0.6914, 0.6922], ["Si", 0.5272, 0.4845, 0.7657], ["O", 0.1508, 0.4343, 0.7892], ["Si", 0.5157, 0.6974, 0.9466], ["O", 0.9466, 0.8619, 0.8336], ["O", 0.9819, 0.1358, 0.7226], ["O", 0.8293, 0.2663, 0.8128], ["Si", 0.2513, 0.1409, 0.8083], ["O", 0.3723, 0.0955, 0.7284], ["Si", 0.8269, 0.5859, 0.6765], ["Si", 0.531, 0.9886, 0.7622], ["Si", 0.3245, 0.0818, 0.8691], ["O", 0.7553, 0.2017, 0.6494], ["O", 0.1782, 0.7863, 0.6425], ["O", 0.5886, 0.8825, 0.7692], ["Si", 0.4523, 0.4262, 0.9266], ["O", 0.4681, 0.5238, 0.9559], ["O", 0.2956, 0.133, 0.6405], ["Si", 0.0204, 0.2805, 0.9379], ["O", 0.616, 0.4841, 0.9194], ["O", 0.2937, 0.6923, 0.7957], ["O", 0.5924, 0.508, 0.7985], ["O", 0.483, 0.7151, 0.8624], ["Si", 0.8543, 0.3071, 0.6753], ["Si", 0.5532, 0.586, 0.8245], ["O", 0.4115, 0.8884, 0.8333], ["O", 0.6551, 0.7992, 0.9632], ["O", 0.4648, 0.5649, 0.6399], ["O", 0.5221, 0.9798, 0.7276], ["O", 0.8572, 0.1962, 0.9558], ["O", 0.8472, 0.4485, 0.676], ["O", 0.8791, 0.7474, 0.9263], ["O", 0.0158, 0.0315, 0.6417], ["O", 0.7986, 0.4213, 0.7719], ["Si", 0.3098, 0.8393, 0.8055], ["O", 0.6574, 0.8324, 0.6435], ["O", 0.5795, 0.0239, 0.9626], ["O", 0.3298, 0.9134, 0.6882], ["O", 0.5113, 0.9357, 0.8854], ["Si", 0.5116, 0.616, 0.8829], ["O", 0.096, 0.0385, 0.7966], ["O", 0.0282, 0.5362, 0.9629], ["Si", 0.6782, 0.884, 0.7963], ["O", 0.6262, 0.7428, 0.8132], ["Si", 0.9341, 0.2486, 0.7281], ["Si", 0.0104, 0.8758, 0.944], ["O", 0.0624, 0.6003, 0.767], ["O", 0.1353, 0.3324, 0.9625], ["O", 0.1052, 0.6798, 0.9131], ["Si", 0.9315, 0.7862, 0.7233], ["O", 0.23, 0.2086, 0.7413], ["O", 0.2759, 0.6073, 0.7413], ["O", 0.9294, 0.099, 0.8334], ["O", 0.1279, 0.9973, 0.9236], ["O", 0.9057, 0.6323, 0.8071], ["O", 0.3344, 0.2656, 0.9344], ["O", 0.3788, 0.6979, 0.9584], ["O", 0.4942, 0.0182, 0.6392], ["O", 0.3862, 0.5278, 0.8239], ["O", 0.6831, 0.5529, 0.6935], ["O", 0.019, 0.3995, 0.9179], ["O", 0.8833, 0.2356, 0.7606], ["Si", 0.1663, 0.4191, 0.6581], ["O", 0.3827, 0.9384, 0.7781], ["Si", 0.2686, 0.7765, 0.6683], ["O", 0.3614, 0.1689, 0.7834], ["O", 0.3009, 0.0862, 0.8352], ["Si", 0.9523, 0.9868, 0.8139], ["Si", 0.9137, 0.5863, 0.7744], ["O", 0.0174, 0.6997, 0.8603], ["Si", 0.3717, 0.2075, 0.7498], ["O", 0.3671, 0.4431, 0.7714], ["Si", 0.7997, 0.1332, 0.8326], ["Si", 0.6046, 0.1041, 0.8834], ["Si", 0.0049, 0.5322, 0.9292], ["Si", 0.6489, 0.6615, 0.7109], ["O", 0.1698, 0.5207, 0.6322], ["O", 0.1956, 0.303, 0.6418], ["O", 0.1614, 0.8266, 0.8133], ["O", 0.176, 0.6492, 0.6912], ["Si", 0.7734, 0.5798, 0.9337], ["O", 0.7461, 0.5751, 0.9678], ["O", 0.7973, 0.8033, 0.7158], ["O", 0.674, 0.9945, 0.8184], ["O", 0.5625, 0.7092, 0.9129], ["O", 0.0034, 0.33, 0.6656], ["O", 0.8295, 0.6388, 0.6444], ["Si", 0.6903, 0.1695, 0.9478], ["Si", 0.0079, 0.7563, 0.8286], ["Si", 0.4449, 0.0373, 0.7071], ["O", 0.4921, 0.1537, 0.8752], ["O", 0.3895, 0.7436, 0.6551], ["Si", 0.5191, 0.7083, 0.6583], ["O", 0.8386, 0.9349, 0.7881], ["O", 0.5542, 0.1636, 0.6869], ["Si", 0.2798, 0.4175, 0.8009], ["O", 0.0976, 0.8206, 0.9624], ["O", 0.0511, 0.4102, 0.7226], ["O", 0.8487, 0.4982, 0.9214], ["O", 0.2561, 0.7038, 0.8707], ["O", 0.0611, 0.9427, 0.7272], ["Si", 0.5875, 0.1679, 0.6532], ["O", 0.5928, 0.6128, 0.7435], ["Si", 0.1673, 0.1414, 0.6538], ["O", 0.9531, 0.7056, 0.6962], ["O", 0.3939, 0.4686, 0.8982], ["O", 0.6793, 0.2967, 0.9616], ["Si", 0.1919, 0.158, 0.9148]]}, "definitions": "The barrier for holes is the channel's valence edge less the insulator's, and that for electrons is the insulator's conduction edge less the channel's. By our own rule, the glass's valence edge passes over one filled level for every 20 anions, which in oxides usually puts it 0.2 to 0.7 eV under the highest, and with nitrogen can put it further. Its conduction edge passes over up to as many empty levels that are spread over fewer than ten atoms.", "notes_on_the_results": {"known_limit": "Against 12 measured cases on GaN and SiC, ten of this method's conduction edges were within about 0.8 eV, as often high as low. MgO's was about 3 eV too low, and that of an oxide of Al and Ti 1.5 eV too high. So a change in the barrier for electrons between insulators was no better than predicting none. "}, "run_times": ["r²SCAN and HSE06 on the channel's crystal (4 atoms): 11 s on 16 vCPUs (Intel Xeon).", "melt, quench and vibrations of the glass with PET-MAD, 6 runs (117 atoms): 2,438 to 2,602 s each on 4 vCPUs (AMD EPYC).", "r²SCAN relaxation of the glass in the DFT code, 6 runs (117 atoms): 114 to 294 s each on 16 vCPUs (AMD EPYC, Intel Xeon).", "levels of the glass in the DFT code, once with HSE06 and twice with dielectric-dependent PBE0, 6 runs (117 atoms): 205 to 374 s each on 16 vCPUs (AMD EPYC, Intel Xeon).", "melt and quench of the insulator on the channel with PET-MAD, 10 runs (297 atoms): 925 to 2,233 s each on 16 vCPUs (AMD EPYC, Intel Xeon).", "r²SCAN relaxation of the stack in the DFT code, 10 runs (387 atoms): 253 to 471 s each on 16 vCPUs (AMD EPYC)."]}